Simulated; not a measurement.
{"formula": "MgRh2Sb", "space_group": "Fm-3m", "property": "Mössbauer parameters", "of": {"nucleus": "121Sb"}, "method": {"name": "r²SCAN", "program": "dft", "known_error": "In our tests its isomer shifts missed 16 measured ones by 0.5 mm/s on average, and its quadrupole couplings missed 83 measured ones of various elements, three of them Sb's, by 10% in the median."}, "notes": ["The parameters are for atoms at rest. Velocities are for the γ ray of 37.13 keV.", "The hyperfine field rests on the calculated magnetic order, leaves out its orbital and dipolar parts, and isn't given as a value. At Sb in Pd₂MnSb it was 15% too large (Phys. Rev. C 13, OSTI 7362589).", "The isomer shift is against InSb, from the density at the nucleus by a straight line that is fitted to the measured shifts of 16 sites. In our tests that line put InSb itself at +0.47 mm/s, and not at zero. How well it ranks similar crystals hasn't been tested.", "The values leave out spin–orbit coupling.", "The remaining notes are on the crystal's structure and ground state.", "The magnetic orders were compared without spin–orbit coupling, which is strong on Rh, and can change which is lowest."], "caution": "The crystal's structure or ground state is in some doubt; see the notes after the results.", "structure": {"cell": {"a": 6.31}, "sites": [["Mg", "4a", 0, 0, 0], ["Rh", "8c", 0.25, 0.25, 0.25], ["Sb", "4b", 0.5, 0.5, 0.5]], "relaxed_in": "r²SCAN", "starting_structure": "a calculated one from the Materials Project"}, "values": {"sites": {"Sb": {"isomer_shift_mm_per_s": 3.37, "quadrupole_coupling_mm_per_s": 0, "contact_hyperfine_field_T": null}}}, "ground_state": {"method": "r²SCAN", "program": "dft", "energy_above_hull_meV_per_atom": 67, "magnetic_order": "ferromagnetic"}, "notes_on_the_results": {"notes": ["At Sb the calculation gives a contact hyperfine field of +33.0 T, counted as positive along the crystal's net spin moment.", "By Löwdin's projections, Sb's valence shell holds 1.52 s and 3.60 p electrons. These counts move charge from anions to cations, so they compare only between sites with like neighbours, and to about 0.03 electron. In a few test crystals an s electron was worth about −19 mm/s of shift, and a p electron +1.", "The remaining notes are on the crystal's structure and ground state.", "Another structure of this formula, one from Alexandria in space group I4/mmm, lies 22 meV per atom below the crystal.", "DFT often gives a metal weak moments that the real one lacks, so this one's may not be real."]}, "run_times": {"this_property": ["r²SCAN single point with electric field gradients (4 atoms, 25×25×25 k-mesh, spin-polarised): 19 s on 16 vCPUs (AMD EPYC).", "r²SCAN single point with electric field gradients (4 atoms, 18×18×18 k-mesh, spin-polarised): 38 s on 4 vCPUs (AMD EPYC).", "r²SCAN single point (4 atoms, 15×15×15 k-mesh, spin-polarised): 27 s on 4 vCPUs (AMD EPYC).", "Together these used 9.4 vCPU-minutes."]}}